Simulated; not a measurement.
{"formula": "Pu2BrCl3", "space_group": "C2/m", "property": "relaxed structure and formation energy", "method": {"name": "r²SCAN+rVV10", "program": "dft", "known_error": "On compounds of Pa to Cm in our tests, with or without rVV10, it missed over 50 measured formation enthalpies by 0.07 to 0.08 eV per atom and 147 volumes by 2.2% on average."}, "notes": ["DFT took every step of the relaxation. No distortion of lower symmetry was looked for, except any that an order of spins or orbitals brings, so the crystal may be unstable against one.", "The values with spin–orbit coupling rest on a further run, with no atom moved and the spins started along c. All the others leave it out. With Pa to Cm we haven't tested the coupling's effect on the formation energy against measurement, and it can differ much between functionals and between programs.", "The hull is built from a list of measured and predicted phases of these elements, in the same method. Most of those were relaxed by a learned potential and then loosely by DFT, which in a few left the potential's cell as it was.", "In our tests the cohesive energies of Th to Cm missed by up to 1 eV per atom.", "The density takes Pu's mass number as 244.", "A label such as Pu1 counts that element's sites, in the structure's order.", "The formation energy is relative to distorted δ-Pu (not its usual form, antiferromagnetic in r²SCAN+rVV10, unlike the real metal), solid Br₂ and Cl₂ molecules.", "Our list of phases has no other structure of this formula, so none was compared.", "A partly filled 5f shell has several states in r²SCAN, and a calculation can end in one that is up to 0.1 eV per atom above the lowest, with another gap and another ranking of the magnetic orders. In our tests, r²SCAN's volumes for metals with moments on plutonium ran from 6% too small to 10% too large. In our tests, r²SCAN put plutonium's dihalides, Pu₂Cl₅ and Pu₂Br₅ 50 to 150 meV per atom below mixtures of the metal and the trihalide. That is doubtful, since a study of the phase diagram of Pu and PuCl₃ found no lower chloride (Los Alamos report LADC-5728).", "The moments on plutonium are the spins alone, without the orbital moment, which opposes the spin and is usually as large or larger. The real moments on plutonium, and their order, may be quite different, and in many such metals they vanish. With five 5f electrons plutonium's real moment is about 1 μB at most, and with six it is zero, so a larger spin here doesn't mean a larger real moment.", "Plutonium has no stable isotope, so this crystal is radioactive.", "r²SCAN+rVV10 can choose the wrong magnetic order, or give one to a crystal that really has none."], "caution": "Some of these results are doubtful; see the notes after them.", "structure": {"cell": {"a": 17.108, "b": 4.055, "c": 12.388, "beta": 124.64}, "sites": [["Pu", "4i", 0.1116, 0, 0.4254], ["Pu", "4i", 0.3464, 0, 0.1141], ["Br", "4i", 0.0957, 0, 0.6695], ["Cl", "4i", 0.1593, 0, 0.0511], ["Cl", "4i", 0.2675, 0, 0.3997], ["Cl", "4i", 0.4522, 0, 0.7675]], "relaxed_in": "r²SCAN+rVV10", "before_relaxation": {"source": "a calculated one from the Alexandria database", "space_group": "C2/m", "cell": {"a": 17.452, "b": 4.158, "c": 12.98, "beta": 125.03}, "sites": [["Pu", "4i", 0.1222, 0, 0.4408], ["Pu", "4i", 0.3524, 0, 0.1307], ["Br", "4i", 0.0908, 0, 0.6646], ["Cl", "4i", 0.1598, 0, 0.0228], ["Cl", "4i", 0.263, 0, 0.3939], ["Cl", "4i", 0.4481, 0, 0.743]]}}, "values": {"formation_energy_eV_per_atom": -2.129, "energy_above_hull_meV_per_atom": 97, "cohesive_energy_eV_per_atom": 4.27, "band_gap_eV": 0.09, "gap_is_direct": false, "least_direct_gap_eV": 0.12, "density_g_per_cm3": 6.33, "volume_Å3_per_atom": 29.46, "magnetic_order": "ferromagnetic", "kind_of_order_is_decided_in_this_method": false, "net_moment_μB_per_formula_unit": 12.0, "formation_energy_with_spin_orbit_eV_per_atom": -2.045, "band_gap_with_spin_orbit_eV": 0.0, "dimensions_of_bonding": 3, "is_polar": false, "nearest_neighbours_Å": {"Pu–Cl": 2.83, "Pu–Br": 3.04}, "neighbours": {"Pu1": "5 Cl (2 at 2.83, 2 at 2.84 and 1 at 2.86 Å) and 2 Br at 3.04 and 3.19 Å", "Pu2": "4 Cl (1 at 2.83, 2 at 2.84 and 1 at 2.88 Å), 2 Br at 3.04 Å and 2 Pu at 3.52 Å [PuCl₄Br₂ octahedron, angles 82 to 103°]", "Br": "4 Pu (3 at 3.04 and 1 at 3.19 Å)", "Cl1": "3 Pu (1 at 2.83 and 2 at 2.84 Å)", "Cl2": "3 Pu (2 at 2.83 and 1 at 2.86 Å)", "Cl3": "3 Pu (2 at 2.84 and 1 at 2.88 Å)"}, "lowest_mixture_of_other_formulas": [{"formula": "Pu3Br3Cl4", "space_group": "I-43d", "share_of_atoms": 0.556, "formation_energy_eV_per_atom": -2.254, "structure_is_from": "Alexandria"}, {"formula": "Pu2Cl5", "space_group": "C2/c", "share_of_atoms": 0.389, "formation_energy_eV_per_atom": -2.505, "structure_is_from": "OQMD"}, {"formula": "Pu", "share_of_atoms": 0.056}], "energy_above_that_mixture_meV_per_atom": 97}, "notes_on_the_results": {"notes": ["Through its 2 Br and 5 Cl, Pu1 shares edges with 7 Pu, and corners with 2 Pu. Through its 2 Br and 4 Cl, Pu2 shares edges with 6 Pu, and corners with 2 Pu (Pu–Br–Pu 132°).", "Started from a learned potential's guess instead, DFT relaxes the crystal into another form, which isn't clearly lower.", "The magnetic order is undecided, since the lowest states are too close to rank with confidence.", "The band gap is indirect, from a point near k = (0.46, 0, 0.22) to the zone-boundary point k = (0.5, 0.5, 0). Both edges of the gap belong to the majority spin. The least direct gap within one spin lies at a point near k = (0.73, 0, 0.07). r²SCAN puts the filled 5f levels of plutonium too high and the empty ones too low, so the real gap may be much wider than r²SCAN's, as it was by 1.5 to 2 eV in our tests of three dioxides. Here k is in the reciprocal axes of the conventional cell.", "With spin–orbit coupling it has no gap, as the valence and conduction bands, of both spins together, touch."]}, "run_times": {"relaxation_and_ground_state": ["The learned potential PET-OMat, first guess at the structure, which DFT may not use (12 atoms): 16 s on 4 vCPUs (Intel Xeon).", "r²SCAN+rVV10 single point, 2 runs (12 atoms, 36 k-points, spin-polarised): 3.0 to 3.1 min each on 4 vCPUs (Intel Xeon).", "r²SCAN+rVV10 single point, 62 runs (spin-polarised): from 38 s (12 atoms, 81 k-points, light settings) to 9.5 min (24 atoms, 40 k-points, light settings) on 16 vCPUs (Intel Xeon), summing to 2.6 h.", "r²SCAN+rVV10 relaxation, 7 runs (spin-polarised): from 1.7 min (12 atoms, 120 k-points, 2 steps) to 11 min (12 atoms, 120 k-points, 16 steps) on 16 vCPUs (Intel Xeon), summing to 31 min.", "r²SCAN+rVV10 single point with band energies, 5 runs (12 atoms, spin-polarised): from 98 s (80 k-points, bands at 18 k-points) to 5.4 min (300 k-points, bands at 183 k-points) on 16 vCPUs (Intel Xeon), summing to 18 min.", "r²SCAN+rVV10+SOC single point with band energies (12 atoms, 80 k-points, bands at 18 k-points): 4.8 min on 16 vCPUs (AMD EPYC).", "Together these used 56 vCPU-hours."]}}